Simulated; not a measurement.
{"formula": "CsDyZnTe3", "space_group": "Cmcm", "property": "relaxed structure and ground state", "method": {"name": "r²SCANh", "program": "our DFT code", "in_general": "The crystal is relaxed with density functional theory in our DFT code, a plane-wave PAW code, using r²SCANh, a hybrid of r²SCAN with a tenth of exact exchange, with spin. DFT starts from a learned potential's guess (PET-MAD or PET-OMat) where that lies near the starting structure, and from the starting structure too where the guess goes far. A few collinear magnetic orders are tried wherever a moment survives, and the relaxation keeps the starting symmetry unless such an order lowers it. All this is at 0 K, for perfectly ordered crystals, without zero-point energy, spin–orbit coupling, a Hubbard U or long-range dispersion forces. Here r²SCAN relaxes each crystal first and searches its magnetic orders. r²SCANh then relaxes it again on a coarser k-mesh, and its energy is corrected to the usual mesh by the change that r²SCAN shows between the two. That leaves an error of about 2 meV per atom in an insulator, and up to 20 in a metal. Where both functionals give a crystal no moments and a gap of over 0.15 eV, and r²SCAN shows that the coarser mesh displaces its structure, that is corrected in the same way.", "caveats": ["Holding 4f in the core can leave false steps in formation energy against La and Lu, which keep it in the valence. We haven't measured them in r²SCANh. A frozen 4f shell overstates the lanthanides' contraction. In our r²SCAN tests against measured cells, insulators' volumes were typically 2% too large with Pr or Nd and 1 to 2% too small with Dy to Tm, against 0.5% too large with Y, La or Lu.", "Spin–orbit coupling, which is left out, may narrow this gap. In our tests on 257 tellurides, pooled over methods from PBE and r²SCAN to hybrids and G₀W₀, it took 0.2 eV off the gap in the median, and up to 0.6.", "Our PAW files hold the 4f electrons of Dy in the core, as those of a trivalent ion, so its 4f moments and levels are left out unless a method treats that shell by name."]}, "notes": ["Dy is calculated as trivalent, with its 4f electrons held in the core, so their moment and levels are left out. Its PAW file is pslibrary's, regenerated by Quantum ESPRESSO 7.5's atomic code with an added f projector that was set by agreement with VASP.", "Holding 4f in the core can leave false steps in formation energy against La and Lu, which keep it in the valence. We haven't measured them in r²SCANh. A frozen 4f shell overstates the lanthanides' contraction. In our r²SCAN tests against measured cells, insulators' volumes were typically 2% too large with Pr or Nd and 1 to 2% too small with Dy to Tm, against 0.5% too large with Y, La or Lu."], "values": {"volume_Å3_per_atom": 36.74, "density_g_per_cm3": 5.6, "formation_energy_eV_per_atom": -1.369, "band_gap_eV": 2.27, "least_direct_gap_eV": 2.27, "magnetic_order_without_4f_moments": "none"}, "structure": {"cell": {"a": 4.415, "b": 17.088, "c": 11.689}, "sites": [["Cs", "4c", 0, 0.2546, 0.25], ["Dy", "4a", 0, 0, 0], ["Zn", "4c", 0, 0.5377, 0.25], ["Te", "4c", 0, 0.9419, 0.25], ["Te", "8f", 0, 0.3807, 0.5588]], "relaxed_in": "r²SCANh", "starting_structure": "a measured one from the Crystallography Open Database", "before_relaxation": {"space_group": "Cmcm", "cell": {"a": 4.384, "b": 16.709, "c": 11.619}, "sites": [["Cs", "4c", 0, 0.2558, 0.25], ["Dy", "4a", 0, 0, 0], ["Zn", "4c", 0, 0.5395, 0.25], ["Te", "4c", 0, 0.9411, 0.25], ["Te", "8f", 0, 0.3773, 0.5566]]}}, "measured": ["Measured at 153 K: a = 4.384 Å, b = 16.709 Å and c = 11.619 Å (Yao et al., Inorganic Chemistry, 2004; COD 4312033). The relaxed volume is 3.6% larger. In the measured cell, the relaxed fractional coordinates put every atom within 0.07 Å of its measured place."], "notes_on_the_results": {"notes": ["Relaxed CsDyZnTe₃: space group Cmcm, 12 atoms in the primitive cell, 36.74 Å³ per atom, 5.60 g/cm³", "Neighbours: Cs has 8 Te (2 at 3.89, 4 at 3.90 and 2 at 4.20 Å). Dy has 6 Te (4 at 3.08 and 2 at 3.09 Å) [DyTe₆ octahedron]. Zn has 4 Te (2 at 2.63 and 2 at 2.75 Å) [ZnTe₄ tetrahedron, angles 107 to 116°]. Te1 has 2 Zn at 2.75 Å (107° apart), 2 Dy at 3.09 Å and 2 Cs at 3.89 Å. Te2 has 1 Zn at 2.63 Å, 2 Dy at 3.08 Å and 3 Cs (2 at 3.90 and 1 at 4.20 Å). The shortest Dy–Zn distance is 3.72 Å.", "Formation energy: −1.369 eV per atom, from bcc Cs (space group Im-3m), hcp Dy (space group P6_3/mmc, with weak ferromagnetic 5d moments in r²SCANh), hcp Zn (space group P6_3/mmc) and trigonal Te (space group P3_121).", "Magnetism: no moments. Dy's 4f moment is left out, since its 4f electrons are held in the core.", "r²SCAN had relaxed the crystal to 36.77 Å³ per atom.", "Band gap (r²SCANh): 2.27 eV, direct, at Γ. Spin–orbit coupling, which is left out, may narrow this gap. In our tests on 257 tellurides, pooled over methods from PBE and r²SCAN to hybrids and G₀W₀, it took 0.2 eV off the gap in the median, and up to 0.6. On this structure r²SCAN's gap is 1.77 eV, and direct."]}, "run_times": {"this_calculation": ["Our DFT code, r²SCAN single point, 3 runs (12 atoms): from 15 s (24 k-points, spin-polarised) to 38 s (120 k-points) on 4 vCPUs, summing to 72 s.", "Our DFT code, r²SCAN relaxation (12 atoms, 24 k-points, 6 steps): 16 s on 4 vCPUs (AMD EPYC).", "Our DFT code, r²SCAN relaxation (12 atoms, 120 k-points, 3 steps): 11 s on 16 vCPUs (Intel Xeon).", "Our DFT code, r²SCANh relaxation (12 atoms, 20 k-points, 4 steps): 6.0 min on 16 vCPUs (Intel Xeon).", "Our DFT code, r²SCAN single point with band energies (12 atoms, 24 k-points, bands at 48 k-points): 13 s on 16 vCPUs (Intel Xeon).", "Our DFT code, r²SCAN single point with band energies (12 atoms, 24 k-points, bands at 4 k-points): 15 s on 4 vCPUs (Intel Xeon).", "Our DFT code, r²SCANh single point with band energies (12 atoms, 24 k-points, bands at 1 k-point): 2.1 min on 16 vCPUs (Intel Xeon).", "Together these used 2.4 vCPU-hours."]}}